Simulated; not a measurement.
{"formula": "Li10B14O25Cl2", "space_group": "F23", "property": "electric field gradients and quadrupole couplings", "method": {"name": "r²SCAN", "program": "dft", "known_error": "In our tests on 74 crystals, 83 quadrupole couplings of various elements lay typically 10% from the measured ones, and within 25% four times in five, though small ones can be far off."}, "notes": ["The gradients are for atoms at rest. Vzz is the tensor's principal value of largest size. A coupling is the size of eQVzz/h, for the isotope's tabulated quadrupole moment Q (Stone, IAEA, INDC(NDS)-0833, 2021). A site's number counts its element's sites in the structure's order.", "The remaining notes are on the crystal's structure and ground state.", "The gap in r²SCAN is typically 20 to 30% too narrow, by our tests."], "structure": {"cell": {"a": 12.093}, "sites": [["Li", "16e", 0.1153, 0.1153, 0.1153], ["Li", "24f", 0.2929, 0, 0], ["B", "16e", 0.3309, 0.3309, 0.3309], ["B", "16e", 0.8507, 0.8507, 0.8507], ["B", "24g", 0.5007, 0.25, 0.25], ["O", "4c", 0.25, 0.25, 0.25], ["O", "48h", 0.0677, 0.1507, 0.7719], ["O", "48h", 0.0702, 0.2316, 0.3477], ["Cl", "4a", 0, 0, 0], ["Cl", "4b", 0.5, 0.5, 0.5]], "relaxed_in": "r²SCAN", "starting_structure": "a calculated one from the Materials Project"}, "values": {"sites": {"Li1": {"Vzz_1e21_V_per_m2": 0.034, "asymmetry": 0.0, "isotope": "7Li", "quadrupole_coupling_size_MHz": 0.032, "highest_NQR_line_MHz": 0.016}, "Li2": {"Vzz_1e21_V_per_m2": 0.195, "asymmetry": 0.76, "isotope": "7Li", "quadrupole_coupling_size_MHz": 0.188, "highest_NQR_line_MHz": 0.103}, "B1": {"Vzz_1e21_V_per_m2": 1.54, "asymmetry": 0.0, "Vzz_axis": "along ⟨111⟩", "isotope": "11B", "quadrupole_coupling_size_MHz": 1.51, "highest_NQR_line_MHz": 0.754}, "B2": {"Vzz_1e21_V_per_m2": 2.59, "asymmetry": 0.0, "Vzz_axis": "along ⟨111⟩", "isotope": "11B", "quadrupole_coupling_size_MHz": 2.54, "highest_NQR_line_MHz": 1.27}, "B3": {"Vzz_1e21_V_per_m2": 0.16, "asymmetry": 0.37, "Vzz_axis": "at 53° to its shortest bond (to O)", "isotope": "11B", "quadrupole_coupling_size_MHz": 0.157, "highest_NQR_line_MHz": 0.08}, "O1": {"Vzz_1e21_V_per_m2": 0.0}, "O2": {"Vzz_1e21_V_per_m2": 8.6, "asymmetry": 0.52, "isotope": "17O", "quadrupole_coupling_size_MHz": 5.32, "highest_NQR_line_MHz": 1.52}, "O3": {"Vzz_1e21_V_per_m2": 8.18, "asymmetry": 0.78, "isotope": "17O", "quadrupole_coupling_size_MHz": 5.07, "highest_NQR_line_MHz": 1.39}, "Cl1": {"Vzz_1e21_V_per_m2": 0.0}, "Cl2": {"Vzz_1e21_V_per_m2": 0.0}}}, "ground_state": {"method": "r²SCAN", "program": "dft", "energy_above_hull_meV_per_atom": 0, "magnetic_order": "none"}, "notes_on_the_results": {"notes": ["By Löwdin's projections, B1's p orbital along the axis of Vzz holds 0.56 electrons, and the two across it 0.61 each on average; B2's p orbital along the axis of Vzz holds 0.53 electrons, and the two across it 0.62 each on average; B3's p orbital along the axis of Vzz holds 0.58 electrons, and the two across it 0.59 each on average. These counts move charge from anions to cations, so they compare only between sites with like neighbours, and to about 0.03 electron. In our tests an imbalance of under 0.2 electron followed the gradient poorly."]}, "run_times": {"this_property": ["r²SCAN single point with electric field gradients (51 atoms, 5×5×5 k-mesh): 10 s on 16 vCPUs (AMD EPYC).", "r²SCAN single point (51 atoms, 5×5×5 k-mesh): 18 s on 16 vCPUs (AMD EPYC).", "Together these used 7.5 vCPU-minutes."]}}